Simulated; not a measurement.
{"material": "amorphous Ge₂₄Sb₁₅Se₄₂Te₁₉", "family": "infrared chalcogenide glasses", "design": {"base": "Se", "second": "Te", "second_percent": 19, "third": "Ge", "third_percent": 24, "fourth": "Sb", "fourth_percent": 15}, "nominal_atomic_percent": {"Ge": 24.0, "Sb": 15.0, "Se": 42.0, "Te": 19.0}, "method": "One cell of this glass, which learned potentials quenched from the melt and DFT then relaxed. One cell's values scatter about the glass's. The melts were cooled under a load, which was chosen to bring six trial glasses near their measured densities. So fast a quench leaves more disorder than a real glass has, and the composition may really crystallise or unmix. VASP then calculated the cells in r²SCAN+rVV10 at one k-point, without spin. A cell counts as relaxed if no force is over 0.15 eV/Å. A learned potential proposes how the ions follow a strain or a field, and directions in which it slides are pinned. That can leave one cell's modulus a fifth too high. The moduli are Voigt's averages, an upper bound. Neighbours are counted within 0.4 Å of the sum of their covalent radii but not across four-membered rings, and their means are over the atoms. The mean bond length averages each kind of bond's median. The formation energy is from the elements' crystals and molecules, whose runs had their own cutoff and k-meshes, with no correction. The electrons' responses are plain r²SCAN's. The spectrum is of independent electrons on a finer mesh, with the empty bands raised by HSE06's shift. Tauc's line is fitted where α is 100,000 to 400,000 per cm. The index is at 1550 nm, from that spectrum alone. The index leaves out the defects' absorption, below the Tauc gap or under 0.25 eV in r²SCAN. A nearly gapless cell's index can be a fifth from the others'.", "check_against_measurements": {"summary": "Against measurements on chalcogenide films and glasses, this method's mean error, and its root-mean-square error in a change, were: density 3% low and 4% (32 cases, and 1 with no value); Young's modulus 14% low and 20% (32 cases); index 7% high and 11% (18 cases); dielectric constant κ 4% high and 24% (8 cases, and 2 with no value); Tauc gap 22% low and 29% (27 cases). Over amorphous materials of all sorts, they were 1% high and 2% for 50 bond lengths, and 1% high and 13% for 53 coordination numbers. Between like materials the Tauc gap did no better than predicting no change. There were too few cases to judge dielectric constant κ. No formation energy or thermal conductivity was compared.", "properties": {"density": {"bar": "met", "least_change_taken_as_resolved": "10%"}, "Young's modulus": {"bar": "missed, with an error in a change of 20%, against a bar of 13% and 44% for predicting no change", "least_change_taken_as_resolved": "22%"}, "refractive index": {"bar": "missed, with an error in a change of 11%, against a bar of 3.5% and 22% for predicting no change", "least_change_taken_as_resolved": "13%"}, "mean bond length": {"bar": "missed, with an error in a change of 2.7% among films, against a bar of 2% and 22% for predicting no change", "least_change_taken_as_resolved": "4%"}, "mean coordination number": {"bar": "missed, with an error in a change of 13% (15% among films), against a bar of 10% and 69% for predicting no change", "least_change_taken_as_resolved": "17%"}}, "failed": {"Tauc gap, between like materials": "an error in a change of 29%, against a bar of 9% and 24% for predicting no change"}}, "atoms_in_the_cell": {"Ge": 23, "Sb": 14, "Se": 40, "Te": 18}, "density_g_per_cm3": 4.998, "youngs_modulus_gpa": 21.569, "mean_coordination": 2.674, "mean_bond_length_angstrom": 2.554, "formation_energy_ev_per_atom": -0.119, "static_dielectric_constant": 19.415, "refractive_index": 3.382, "tauc_gap_ev": 1.036, "bulk_modulus_gpa": 16.416, "shear_modulus_gpa": 8.419, "electronic_dielectric_constant": 10.229, "hse06_gap_between_levels_at_gamma_ev": 1.044, "failures": [], "structure_from_the_learned_potential": {"cubic_cell_side_angstrom": 14.281, "positions_angstrom": {"Ge": [[9.548, 12.574, 0.741], [3.823, 6.609, 4.441], [5.553, 5.727, 12.241], [2.53, 4.609, 13.945], [13.749, 3.801, 7.773], [7.427, 5.906, 2.891], [0.659, 11.456, 14.153], [7.462, 3.354, 10.105], [2.436, 12.024, 11.72], [0.586, 1.235, 13.157], [6.269, 9.282, 3.47], [9.017, 13.567, 4.298], [12.159, 12.989, 12.502], [8.823, 2.597, 2.504], [4.409, 7.013, 1.033], [13.323, 5.287, 12.731], [9.298, 7.6, 2.25], [9.631, 9.794, 8.709], [7.783, 12.55, 10.697], [8.448, 0.151, 12.166], [4.747, 11.585, 8.198], [5.591, 3.09, 7.533], [10.36, 4.786, 0.291]], "Sb": [[6.827, 12.87, 0.734], [14.007, 14.134, 3.994], [3.447, 0.218, 3.609], [1.243, 11.309, 6.411], [5.29, 6.6, 8.184], [1.929, 8.782, 9.494], [0.408, 14.259, 9.501], [12.526, 8.507, 0.36], [7.349, 8.625, 10.998], [2.032, 3.568, 2.113], [12.249, 6.755, 8.878], [13.069, 5.754, 4.964], [12.189, 4.241, 2.228], [7.842, 0.491, 7.443]], "Se": [[3.015, 11.865, 13.997], [10.305, 0.264, 13.731], [10.58, 12.47, 2.917], [0.451, 9.663, 1.344], [11.022, 1.824, 2.562], [4.051, 6.542, 10.527], [0.228, 11.088, 11.795], [9.85, 0.939, 5.714], [5.628, 1.19, 6.159], [12.863, 3.195, 5.668], [7.255, 9.441, 8.517], [13.568, 13.341, 0.325], [13.955, 2.494, 1.294], [9.194, 1.814, 10.658], [7.022, 10.913, 12.226], [13.458, 12.892, 6.242], [5.925, 13.458, 9.528], [3.787, 10.548, 10.386], [5.194, 2.704, 9.874], [8.262, 3.643, 0.449], [6.502, 0.612, 13.42], [3.997, 4.713, 6.829], [0.049, 10.253, 8.546], [9.864, 7.082, 14.174], [4.644, 5.111, 2.49], [7.767, 5.264, 11.473], [13.061, 1.05, 11.331], [12.024, 4.186, 9.375], [1.551, 1.571, 4.752], [0.24, 6.056, 7.384], [8.432, 4.133, 4.261], [6.283, 7.332, 13.902], [13.727, 5.997, 0.681], [2.588, 6.995, 13.839], [2.487, 0.047, 11.118], [2.805, 13.058, 7.509], [11.301, 4.044, 12.524], [7.925, 9.616, 1.809], [4.035, 8.816, 2.572], [4.708, 3.782, 13.267]], "Te": [[10.859, 9.346, 6.469], [10.264, 6.668, 6.651], [1.087, 3.864, 11.912], [1.768, 12.279, 3.211], [7.747, 12.016, 6.068], [5.481, 11.587, 4.503], [8.118, 3.858, 7.637], [13.682, 7.53, 11.551], [9.962, 12.332, 9.226], [10.54, 10.662, 13.675], [1.197, 6.326, 3.538], [7.099, 0.518, 2.914], [3.336, 1.223, 0.987], [1.505, 2.355, 8.452], [6.994, 7.453, 5.134], [3.493, 8.523, 7.096], [10.198, 8.356, 10.817], [11.671, 8.441, 3.066]]}}, "structure_relaxed_by_dft": {"cubic_cell_side_angstrom": 14.316, "positions_angstrom": {"Ge": [[9.55, 12.612, 0.812], [3.754, 6.582, 4.307], [5.519, 5.666, 12.201], [2.46, 4.514, 13.85], [13.838, 3.846, 7.798], [7.422, 6.054, 3.016], [0.651, 11.461, 14.114], [7.608, 3.386, 10.169], [2.484, 12.048, 11.676], [0.516, 1.204, 13.054], [6.133, 9.442, 3.454], [9.119, 13.631, 4.447], [12.13, 12.918, 12.5], [8.775, 2.631, 2.602], [4.349, 6.823, 0.993], [13.278, 5.308, 12.784], [9.235, 7.708, 2.312], [9.763, 9.939, 8.815], [7.819, 12.58, 10.861], [8.42, 0.187, 12.28], [4.841, 11.712, 8.101], [5.828, 3.034, 7.537], [10.288, 4.773, 0.337]], "Sb": [[6.836, 12.961, 0.913], [13.888, 14.138, 3.953], [3.366, 0.267, 3.74], [1.379, 11.329, 6.316], [5.436, 6.579, 8.152], [2.052, 8.798, 9.422], [0.428, 14.27, 9.417], [12.505, 8.535, 0.37], [7.414, 8.684, 11.05], [1.846, 3.542, 1.979], [12.33, 6.825, 8.893], [13.163, 5.868, 5.004], [12.118, 4.152, 2.227], [8.106, 0.247, 7.578]], "Se": [[3.024, 11.9, 13.972], [10.359, 0.2, 13.749], [10.588, 12.493, 2.959], [0.449, 9.671, 1.275], [10.946, 1.763, 2.582], [4.103, 6.524, 10.455], [0.288, 11.103, 11.736], [9.908, 1.079, 5.769], [5.829, 1.042, 6.331], [12.888, 3.287, 5.72], [7.38, 9.632, 8.617], [13.578, 13.31, 0.291], [13.81, 2.443, 1.143], [9.29, 1.809, 10.77], [7.013, 10.924, 12.355], [13.515, 12.766, 6.171], [6.008, 13.466, 9.607], [3.859, 10.602, 10.325], [5.357, 2.748, 9.885], [8.216, 3.584, 0.493], [6.494, 0.642, 13.561], [4.252, 4.643, 6.775], [0.151, 10.228, 8.467], [9.782, 7.083, 14.301], [4.505, 4.905, 2.418], [7.796, 5.239, 11.631], [13.037, 0.945, 11.266], [12.169, 4.239, 9.45], [1.361, 1.575, 4.725], [0.307, 6.101, 7.37], [8.727, 4.355, 4.262], [6.181, 7.283, 13.867], [13.676, 5.975, 0.709], [2.499, 6.899, 13.841], [2.507, 0.039, 11.054], [2.814, 13.161, 7.501], [11.212, 4.129, 12.551], [7.777, 9.631, 1.735], [3.974, 8.603, 2.545], [4.657, 3.715, 13.241]], "Te": [[10.974, 9.398, 6.566], [10.243, 6.756, 6.785], [0.949, 3.844, 11.834], [1.748, 12.363, 3.237], [8.066, 12.078, 6.193], [5.054, 11.659, 4.11], [8.304, 3.898, 7.723], [13.787, 7.514, 11.566], [10.145, 12.401, 9.627], [10.468, 10.67, 13.741], [1.117, 6.697, 3.541], [7.101, 0.515, 3.095], [3.186, 1.218, 1.038], [1.562, 2.393, 8.472], [7.063, 7.726, 5.188], [3.657, 8.51, 7.056], [10.307, 8.396, 10.889], [11.613, 8.62, 3.066]]}}, "run_times": ["melt and quench on a learned NEP in LAMMPS, and an anneal on PET-MAD-S 1.6, 6 runs (95 to 101 atoms): 962 to 1,019 s each on 4 vCPUs (AMD EPYC).", "r²SCAN+rVV10 relaxation in VASP, 6 runs (95 to 101 atoms): 416 to 4,413 s each on 16 vCPUs (AMD EPYC, Intel Xeon).", "r²SCAN response to a field in VASP, 4 runs (95 to 101 atoms): 1,569 to 3,709 s each on 16 vCPUs (AMD EPYC).", "r²SCAN+rVV10 force constants in VASP, 4 runs (95 to 101 atoms): 500 to 769 s each on 16 vCPUs (AMD EPYC, Intel Xeon).", "r²SCAN+rVV10 elastic constants in VASP, 6 runs (95 to 101 atoms): 667 to 1,718 s each on 16 vCPUs (AMD EPYC, Intel Xeon).", "HSE06 levels in VASP, 4 runs (95 to 101 atoms): 196 to 283 s each on 16 vCPUs (AMD EPYC).", "r²SCAN optical spectrum in VASP, 4 runs (95 to 101 atoms): 372 to 768 s each on 16 vCPUs (AMD EPYC, Intel Xeon)."]}